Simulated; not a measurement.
{"formula": "Mg4IrPd3", "space_group": "P4/mmm", "property": "plasma frequency and Fermi velocity", "method": {"name": "r²SCAN", "program": "The DFT code and BoltzTraP2 26.3.1", "known_error": "In our tests on 28 metals, its plasma frequencies missed the measured ones by 13% in the median and were mostly too high, most of all in the magnets Fe and FeSn, at 1.7 and 2.6 times the measured."}, "notes": ["BoltzTraP2 interpolated the bands from 2673 irreducible k-points. The sums over the Fermi surface are at 300 K, without spin–orbit coupling. The plasma frequency is Drude's, unscreened. All electrons are taken to have one mean free path λ, which isn't calculated. Correlations that make electrons heavier are left out."], "caution": "The crystal's structure or ground state is in some doubt; see the notes after the results.", "values": {"plasma_frequency_eV": 5.37, "rms_fermi_velocity_1e5_m_per_s": 7.9, "resistivity_times_mean_free_path_1e-16_ohm_m2": 14.5, "lowest_plasma_frequency_eV": 5.18, "highest_plasma_frequency_eV": 5.46, "resistivity_times_mean_free_path_along_best_axis_1e-16_ohm_m2": 13.2, "resistivity_times_mean_free_path_along_worst_axis_1e-16_ohm_m2": 18.0}, "structure": {"cell": {"a": 3.164, "c": 12.309}, "sites": [["Mg", "2g", 0, 0, 0.1189], ["Mg", "2g", 0, 0, 0.3735], ["Ir", "1c", 0.5, 0.5, 0], ["Pd", "1d", 0.5, 0.5, 0.5], ["Pd", "2h", 0.5, 0.5, 0.2493]], "relaxed_in": "r²SCAN", "starting_structure": "a calculated one from the Alexandria database"}, "ground_state": {"method": "r²SCAN", "program": "dft", "energy_above_hull_meV_per_atom": 8, "magnetic_order": "none"}, "notes_on_the_results": {"notes": ["The plasma frequency is 5.46 eV in the ab plane and 5.18 along c, with a root mean square of 5.37. On their own k-mesh, these sums have 0.27 states per eV and atom at the Fermi level.", "The resistivity times λ is 13.2 × 10⁻¹⁶ Ω m² in the ab plane and 18.0 along c, with a harmonic mean of 14.5.", "The remaining notes are on the crystal's structure and ground state.", "The crystal lies 8 meV per atom above another structure of this formula, one built by analogy with a form of Li₃Mg₄Ir, in space group P4/mmm too but with its atoms arranged differently."]}, "run_times": {"this_property": ["r²SCAN single point with band energies, 2 runs (8 atoms, 392 k-points): 17 s (bands at 77 k-points) and 23 s (bands at 180 k-points) on 4 vCPUs (AMD EPYC).", "r²SCAN single point with band energies, 8 runs (8 atoms, 392 k-points): from 10 s (bands at 396 k-points) to 20 s (bands at 1,337 k-points) on 16 vCPUs (AMD EPYC), summing to 1.9 min.", "BoltzTraP2, band interpolation and Boltzmann transport, 5 runs (8 atoms, 8 bands): from 16 s (77 irreducible k-points) to 61 s (2,673 irreducible k-points) on 4 vCPUs (Intel Xeon), summing to 2.1 min.", "Together these used 41 vCPU-minutes."]}}